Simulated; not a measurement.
{"formula": "KTlMnF6", "space_group": "P-31c", "property": "band gap", "method": {"name": "HSE06, without phonons or spin–orbit coupling, but for the values that name the coupling", "program": "dft", "known_error": "In our tests on 44 magnetic insulators of 3d metals, HSE06 missed the measured gap, mostly an edge of absorption, by 0.7 eV on average, and was usually too wide."}, "notes": ["The least direct gap is taken within one spin.", "HSE06's band edges were sought on its k-mesh, at points where the ground state's bands lie at or near their edges, and where its own levels pointed to a narrower gap. So a place that symmetry doesn't fix is usually taken from those bands, and is only rough.", "Excitations within a partly filled d shell can absorb light far below this gap.", "That is with the moments along c, and is only an estimate, since a magnet's band edges may be other states in the two methods.", "Coordinates of k are in the reciprocal axes of the conventional cell.", "The remaining notes are on the crystal's structure and ground state.", "r²SCAN+U can choose the wrong magnetic order, or give one to a crystal that really has none."], "caution": "The crystal's structure or ground state is in some doubt; see the notes after the results.", "structure": {"cell": {"a": 5.791, "c": 10.893}, "sites": [["K", "2b", 0, 0, 0], ["Tl", "2c", "1/3", "2/3", 0.25], ["Mn", "2d", "2/3", "1/3", 0.25], ["F", "12i", 0.0069, 0.3748, 0.6459]], "relaxed_in": "r²SCAN+U (U = 1.7 eV on Mn)", "starting_structure": "a guess, made by putting other elements into a known structure and scaling its cell"}, "values": {"band_gap_eV": 2.71, "gap_type": "indirect, but nearly direct", "valence_top_at": "near k = (0.65, −0.3, 0.28)", "conduction_bottom_at": "Γ", "least_direct_gap_eV": 2.73, "least_direct_gap_at": "Γ", "band_gap_with_spin_orbit_eV": 2.72, "sizes_of_the_largest_moments_within_atomic_spheres_μB": {"Mn": 4.29}}, "ground_state": {"method": "r²SCAN+U", "program": "dft", "energy_above_hull_meV_per_atom": 103, "band_gap_eV": 1.59, "band_gap_with_spin_orbit_eV": 1.6, "magnetic_order": "ferromagnetic", "kind_of_order_is_decided_in_this_method": false}, "notes_on_the_results": {"notes": ["Both edges belong to the majority spin.", "The gap with spin–orbit coupling is HSE06's, plus the 0.01 eV that the coupling adds to the gap in r²SCAN+U on this structure.", "The remaining notes are on the crystal's structure and ground state.", "The magnetic order is undecided, since the lowest states are too close to rank with confidence."]}, "run_times": {"this_property": ["HSE06 single point with band energies (18 atoms, 32 k-points, bands at 1 k-point, spin-polarised): 64 s on 16 vCPUs (Intel Xeon)."]}}